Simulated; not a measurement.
{"material": "amorphous Si₅₁H₄₉ at 1.882 g/cm³", "family": "covalent amorphous films", "design": {"base": "Si", "second": "H", "second_percent": 49, "third": null, "third_percent": 0, "fourth": null, "fourth_percent": 0, "packing": 93}, "nominal_atomic_percent": {"H": 49.0, "Si": 51.0}, "method": "Learned potentials (NEPs) cooled 6 melts of about 151 atoms (starting temperature 2000 to 2200 K) at 4.3 to 77 K/ps, at the design's density. Of several coolings of each, the amorphous one of lowest energy was annealed by the learned potential PET-MAD. The amorphous ones were 6 from NEP89. r²SCAN+rVV10 then relaxed each glass's atoms at 0 K. Springs hindered gas molecules from forming while it was hot, and where there is Si they also hinder any O from bonding to C or H. The density is an input. So fast a quench leaves far more dangling bonds than a real film has, and the composition may really crystallise or unmix. VASP then calculated the cells in r²SCAN+rVV10 at one k-point, without spin. A cell counts as relaxed if no force is over 0.15 eV/Å. A learned potential proposes how the ions follow a strain or a field, and directions in which it slides are pinned. That can leave one cell's modulus a fifth too high. The moduli are Voigt's averages, an upper bound. Neighbours are counted within 0.4 Å of the sum of their covalent radii but not across four-membered rings, and their means are over the atoms other than hydrogen. The mean bond length averages each kind of bond's median, and leaves out bonds to hydrogen. The formation energy is from the elements' crystals and molecules, whose runs had their own cutoff and k-meshes, with no correction. The electrons' responses are plain r²SCAN's. The spectrum is of independent electrons on a finer mesh, with the empty bands raised by HSE06's shift. The index is at 633 nm, from ε∞ in a finite field, with that spectrum's dispersion. A defect's absorption can pull a cell's index below √ε∞.", "check_against_measurements": {"summary": "Against measurements on deposited films, at their measured densities, this method's mean error, and its root-mean-square error in a change, were: Young's modulus 15% high and 31% (9 cases, and 4 with no value); index 31% high and 76% (10 cases, and 7 with no value); dielectric constant κ 4% low and 23% (13 cases, and 1 with no value). Over amorphous materials of all sorts, they were 1% high and 2% for 50 bond lengths, and 1% high and 13% for 53 coordination numbers. The index did no better than predicting no change. No formation energy or thermal conductivity was compared.", "properties": {"Young's modulus": {"bar": "missed, with an error in a change of 31%, against a bar of 22% and 143% for predicting no change", "least_change_taken_as_resolved": "37%"}, "dielectric constant κ": {"bar": "missed, with an error in a change of 23%, against a bar of 15% and 40% for predicting no change", "least_change_taken_as_resolved": "27%"}, "mean bond length": {"bar": "missed, with an error in a change of 2.7% among films, against a bar of 2% and 22% for predicting no change", "least_change_taken_as_resolved": "4%"}, "mean coordination number": {"bar": "missed, with an error in a change of 13% (15% among films), against a bar of 10% and 69% for predicting no change", "least_change_taken_as_resolved": "17%"}}, "failed": {"refractive index": "an error in a change of 76%, against a bar of 3.5% and 18% for predicting no change"}}, "density_g_per_cm3": {"mean": 1.882, "standard_error": 0.0, "cells": 6}, "youngs_modulus_gpa": {"mean": 54.717, "standard_error": 1.784, "cells": 6}, "refractive_index": {"mean": 2.979, "standard_error": 0.016, "cells": 3}, "static_dielectric_constant": {"mean": 9.733, "standard_error": 0.168, "cells": 3}, "mean_coordination": {"mean": 4.0, "standard_error": 0.008, "cells": 6}, "mean_bond_length_angstrom": {"mean": 2.324, "standard_error": 0.002, "cells": 6}, "formation_energy_ev_per_atom": {"mean": 0.169, "standard_error": 0.003, "cells": 6}, "pressure_gpa": {"mean": 3.567, "standard_error": 0.148, "cells": 6}, "reuss_lower_bound_on_youngs_modulus_gpa": 50.971, "neighbours": {"H": {"Si": {"number": 1.009, "median_distance_angstrom": 1.486}}, "Si": {"H": {"number": 0.97, "median_distance_angstrom": 1.486}, "Si": {"number": 3.03, "median_distance_angstrom": 2.324}}}, "notes_on_the_results": {"remarks": ["Cell 1 gave no response to a field. The electrons didn't reach self-consistency.", "HSE06's highest filled and lowest empty levels at Γ, which may be a defect's, lie 0.41, 1.16, 1.05, 1.43 eV apart in the cells. It puts the six levels on each side of the gap 0.45 eV further apart, on average, than r²SCAN does.", "The cells' own indices are 2.951, 3.006, 2.982.", "These cells' mean spectrum absorbs at the index's wavelength (α is about 40,000 cm⁻¹), so that figure is the real part."]}, "run_times": ["melt and quenches on learned NEPs in LAMMPS, and an anneal on PET-MAD-S 1.6, 6 runs (151 atoms): 7,262 to 8,896 s each on 4 vCPUs (AMD EPYC).", "r²SCAN+rVV10 relaxation in VASP, 6 runs (151 atoms): 440 to 1,036 s each on 16 vCPUs (AMD EPYC, Intel Xeon).", "r²SCAN response to a field in VASP, with no result: 1,629 s on 16 vCPUs (Intel Xeon).", "r²SCAN+rVV10 elastic constants in VASP, 6 runs (151 atoms): 670 to 1,041 s each on 16 vCPUs (AMD EPYC, Intel Xeon).", "HSE06 levels in VASP, 4 runs (151 atoms): 60 to 95 s each on 16 vCPUs (AMD EPYC, Intel Xeon).", "r²SCAN optical spectrum in VASP, 4 runs (151 atoms): 255 to 306 s each on 16 vCPUs (AMD EPYC, Intel Xeon).", "r²SCAN response to a field in VASP, 3 runs (151 atoms): 581 to 964 s each on 16 vCPUs (AMD EPYC, Intel Xeon).", "r²SCAN+rVV10 force constants in VASP, 3 runs (151 atoms): 457 to 588 s each on 16 vCPUs (AMD EPYC, Intel Xeon)."]}